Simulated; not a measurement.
{"series": "on α-cristobalite SiO₂(101) with 4.9 single silanols per nm²: H₂O replaces one NMe₂ of grafted HfCp(NMe₂)₃ after another", "what_changes": "the number of ligands already replaced", "about": "These values are gathered from the members' own records, and the series may have further members that aren't given here. A pair of members is compared in the methods that have both. The methods disagree on it if two put it in opposite orders, each by more than any stated margin, and it's otherwise too close to tell if one is within that margin. Signs are counted likewise. A percentage is null where the mean size is within the margin. Agreement between methods doesn't show that they're right.", "quantities": [{"quantity": "the adsorption energy, in eV", "methods_and_checks": ["Plane-wave PAW DFT on slabs in the DFT code, with no zero-point terms. A learned potential proposed the structures, r²SCAN+rVV10 converged them, and any other method is a single point on those. This sort of step missed our check against measurements. Against 4 measured apparent activation energies, of silanes with silica's OH and of water with Al–CH₃, with zero-point terms added, r²SCAN+rVV10 was off by 0.27 eV on average (31% of their mean size), and too low in 2. On the same structures the error was 0.26 eV (30%) in HSE06-D3(BJ), 0.28 eV (33%) in rev-vdW-DF2, 0.48 eV (56%) in RPBE. Of 5 differences over 0.3 eV between those cases, r²SCAN+rVV10 had the right sign in 3, and was off by 0.45 eV (55%) on average. One reference was measured in supercritical CO₂, and one is our slope through two measured rates. No barrier of a metal precursor, or on a nitride, was checked. As a rough test of energies, one molecule's ligand exchanges in r²SCAN+rVV10 released this share of a whole cycle's measured heat, which includes the film's condensation: 72% for Al₂O₃. RPBE has no dispersion term, so can put a state that dispersion binds, as it does a large adsorbed molecule, far too high. The methods' agreement is therefore also counted without it."], "members": [{"member": "0", "r²SCAN+rVV10": -0.79, "HSE06-D3(BJ)": -0.76, "rev-vdW-DF2": -0.72, "RPBE": -0.34, "ωB97M-V": -0.7}, {"member": "1", "r²SCAN+rVV10": -0.77, "HSE06-D3(BJ)": -0.71, "rev-vdW-DF2": -0.7, "RPBE": -0.25, "ωB97M-V": -0.66}], "agreement": {"margin": 0.03, "all methods but RPBE": {"on_each_member's_sign": {"agree": 2, "disagree": 0}, "on_each_pair's_order": {"agree": 0, "disagree": 0, "too_close_to_tell": 1}}, "all methods": {"on_each_member's_sign": {"agree": 2, "disagree": 0}, "on_each_pair's_order": {"agree": 0, "disagree": 0, "too_close_to_tell": 1}}, "HSE06-D3(BJ) against r²SCAN+rVV10": {"on_each_member's_sign": {"agree": 2, "disagree": 0}, "on_each_pair's_order": {"agree": 0, "disagree": 0, "too_close_to_tell": 1}, "mean_difference": 0.045, "mean_absolute_difference_as_percent_of_the_mean_size": 5.8, "mean_absolute_difference_in_changes_between_members_as_percent_of_their_mean_size": null}, "rev-vdW-DF2 against r²SCAN+rVV10": {"on_each_member's_sign": {"agree": 2, "disagree": 0}, "on_each_pair's_order": {"agree": 0, "disagree": 0, "too_close_to_tell": 1}, "mean_difference": 0.07, "mean_absolute_difference_as_percent_of_the_mean_size": 9.0, "mean_absolute_difference_in_changes_between_members_as_percent_of_their_mean_size": null}, "ωB97M-V against r²SCAN+rVV10": {"on_each_member's_sign": {"agree": 2, "disagree": 0}, "on_each_pair's_order": {"agree": 0, "disagree": 0, "too_close_to_tell": 1}, "mean_difference": 0.1, "mean_absolute_difference_as_percent_of_the_mean_size": 12.8, "mean_absolute_difference_in_changes_between_members_as_percent_of_their_mean_size": null}, "RPBE against r²SCAN+rVV10": {"on_each_member's_sign": {"agree": 2, "disagree": 0}, "on_each_pair's_order": {"agree": 0, "disagree": 0, "too_close_to_tell": 1}, "mean_difference": 0.485, "mean_absolute_difference_as_percent_of_the_mean_size": 62.2, "mean_absolute_difference_in_changes_between_members_as_percent_of_their_mean_size": null}}}, {"quantity": "the reaction energy, in eV", "methods_and_checks": ["Plane-wave PAW DFT on slabs in the DFT code, with no zero-point terms. A learned potential proposed the structures, r²SCAN+rVV10 converged them, and any other method is a single point on those. This sort of step missed our check against measurements. Against 4 measured apparent activation energies, of silanes with silica's OH and of water with Al–CH₃, with zero-point terms added, r²SCAN+rVV10 was off by 0.27 eV on average (31% of their mean size), and too low in 2. On the same structures the error was 0.26 eV (30%) in HSE06-D3(BJ), 0.28 eV (33%) in rev-vdW-DF2, 0.48 eV (56%) in RPBE. Of 5 differences over 0.3 eV between those cases, r²SCAN+rVV10 had the right sign in 3, and was off by 0.45 eV (55%) on average. One reference was measured in supercritical CO₂, and one is our slope through two measured rates. No barrier of a metal precursor, or on a nitride, was checked. As a rough test of energies, one molecule's ligand exchanges in r²SCAN+rVV10 released this share of a whole cycle's measured heat, which includes the film's condensation: 72% for Al₂O₃. RPBE has no dispersion term, so can put a state that dispersion binds, as it does a large adsorbed molecule, far too high. The methods' agreement is therefore also counted without it."], "members": [{"member": "0", "r²SCAN+rVV10": -0.64, "HSE06-D3(BJ)": -0.65, "rev-vdW-DF2": -0.61, "RPBE": -0.98, "ωB97M-V": -0.66}, {"member": "1", "r²SCAN+rVV10": -0.58, "HSE06-D3(BJ)": -0.54, "rev-vdW-DF2": -0.55, "RPBE": -0.94, "ωB97M-V": -0.55}], "agreement": {"margin": 0.03, "all methods but RPBE": {"on_each_member's_sign": {"agree": 2, "disagree": 0}, "on_each_pair's_order": {"agree": 1, "disagree": 0}}, "all methods": {"on_each_member's_sign": {"agree": 2, "disagree": 0}, "on_each_pair's_order": {"agree": 1, "disagree": 0}}, "HSE06-D3(BJ) against r²SCAN+rVV10": {"on_each_member's_sign": {"agree": 2, "disagree": 0}, "on_each_pair's_order": {"agree": 1, "disagree": 0}, "mean_difference": 0.015, "mean_absolute_difference_as_percent_of_the_mean_size": 4.1, "mean_absolute_difference_in_changes_between_members_as_percent_of_their_mean_size": 83.3}, "rev-vdW-DF2 against r²SCAN+rVV10": {"on_each_member's_sign": {"agree": 2, "disagree": 0}, "on_each_pair's_order": {"agree": 1, "disagree": 0}, "mean_difference": 0.03, "mean_absolute_difference_as_percent_of_the_mean_size": 4.9, "mean_absolute_difference_in_changes_between_members_as_percent_of_their_mean_size": 0.0}, "ωB97M-V against r²SCAN+rVV10": {"on_each_member's_sign": {"agree": 2, "disagree": 0}, "on_each_pair's_order": {"agree": 1, "disagree": 0}, "mean_difference": 0.005, "mean_absolute_difference_as_percent_of_the_mean_size": 4.1, "mean_absolute_difference_in_changes_between_members_as_percent_of_their_mean_size": 83.3}, "RPBE against r²SCAN+rVV10": {"on_each_member's_sign": {"agree": 2, "disagree": 0}, "on_each_pair's_order": {"agree": 1, "disagree": 0}, "mean_difference": -0.35, "mean_absolute_difference_as_percent_of_the_mean_size": 57.4, "mean_absolute_difference_in_changes_between_members_as_percent_of_their_mean_size": 33.3}}}]}